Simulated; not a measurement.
{"formula": "SbI3Br2Cl6", "space_group": "P-1", "property": "spin–orbit splittings at the band edges", "method": {"name": "r²SCAN with spin–orbit coupling", "program": "dft", "known_error": "In our tests on 11 semiconductors with no atom heavier than tellurium, r²SCAN's split-off energies were typically 5% under the measured ones (in Carrier and Wei, arXiv:cond-mat/0403409), while its gaps are usually too narrow, and its spin splittings have had only one test against measurement (Sakano et al., arXiv:1205.3005)."}, "notes": ["The bands, and so the gap, were made self-consistent with spin–orbit coupling, with no atom moved.", "The crystal has an inversion, which with time reversal keeps every level twofold, so no band's spins are split.", "Coordinates of k are in the reciprocal axes of the conventional cell."], "caution": "The crystal's structure or ground state is in some doubt; see the notes after the results.", "structure": {"cell": {"a": 7.147, "b": 7.251, "c": 7.714, "alpha": 88.02, "beta": 83.32, "gamma": 81.6}, "sites": [["Sb", "1a", 0, 0, 0], ["I", "1g", 0, 0.5, 0.5], ["I", "2i", 0.3345, 0.2688, 0.3292], ["Br", "2i", 0.489, 0.7509, 0.4066], ["Cl", "2i", 0.098, 0.9765, 0.6982], ["Cl", "2i", 0.1539, 0.2788, 0.0061], ["Cl", "2i", 0.2881, 0.8055, 0.0568]], "relaxed_in": "r²SCAN+rVV10", "starting_structure": "a measured one from the Crystallography Open Database"}, "values": {"r²SCAN_gap_without_the_coupling_eV": 1.32, "r²SCAN_gap_with_the_coupling_eV": 1.27, "valence_top_at": "near k = (0.15, −0.12, 0.08)", "conduction_bottom_at": "near k = (0.15, 0.04, 0.15)", "valence_spin_splitting_meV": 0, "valence_spin_splitting_coefficient_α_eV_Å": 0, "conduction_spin_splitting_meV": 0, "conduction_spin_splitting_coefficient_α_eV_Å": 0}, "ground_state": {"method": "r²SCAN+rVV10", "program": "dft", "energy_above_hull_meV_per_atom": 0, "magnetic_order": "none"}, "notes_on_the_results": {"notes": ["Without the coupling, neither edge is a threefold level that lies clear of the other bands, so no split-off energy is given.", "The remaining notes are on the crystal's structure and ground state.", "In our tests on crystals of molecules, so narrow a gap in r²SCAN+rVV10 was typically 25 to 40% narrower than HSE06's, which may itself be too narrow."]}, "run_times": {"this_property": ["r²SCAN single point (12 atoms, 36 k-points): 15 s on 4 vCPUs (AMD EPYC).", "r²SCAN single point (12 atoms, 120 k-points): 11 s on 16 vCPUs (AMD EPYC).", "r²SCAN single point with band energies, 3 runs (12 atoms, 36 k-points): from 5 s (bands at 30 k-points) to 9 s (bands at 106 k-points) on 16 vCPUs (AMD EPYC), summing to 21 s.", "r²SCAN+SOC single point with band energies (12 atoms, 36 k-points, with a search for the band edges over many further k-points): 27 s on 16 vCPUs (AMD EPYC).", "Together these used 17 vCPU-minutes."]}}